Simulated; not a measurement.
{"formula": "La8Zn2Ge", "space_group": "C2/m", "property": "Bader charges", "method": {"name": "r²SCAN, with Bader's analysis of the density", "program": "our DFT code", "known_error": "In our tests on over 100 crystals, our DFT code's and VASP's mean charges of an element differed by 0.01 e in the median, and by about 0.3 e at most, in perchlorates, where our DFT code's match a calculation with all the electrons."}, "notes": ["Sites are numbered by element in the order of the structure's list, and are given only where an element's atoms differ by 0.05 e or more.", "A Bader charge is not an oxidation state: in a salt it's usually smaller, and in an alloy it also counts how the atoms share the space.", "Our own script averages the atoms' charges, and gives any maximum of the density on a bond between two like atoms of a non-metal or metalloid to those atoms.", "Electrons between the atoms, as in an electride, count as an atom's unless the density has a maximum there."], "values": {"mean_charges_e": {"La": 0.66, "Zn": -1.66, "Ge": -1.98}, "charges_of_unlike_sites_e": {"La1": 0.45, "La2": 0.86, "La3": 0.55, "La4": 0.79}, "mean_basin_volumes_Å3": {"La": 30.2, "Zn": 31.5, "Ge": 35.3}}, "structure": {"cell": {"a": 19.125, "b": 5.219, "c": 7.371, "beta": 112.45}, "sites": [["La", "4i", 0.0882, 0, 0.462], ["La", "4i", 0.1695, 0, 0.9949], ["La", "4i", 0.3005, 0, 0.6685], ["La", "4i", 0.4848, 0, 0.2244], ["Zn", "4i", 0.3322, 0, 0.2913], ["Ge", "2a", 0, 0, 0]], "relaxed_in": "r²SCAN", "starting_structure": "a calculated one from the Alexandria database"}, "ground_state": {"method": "r²SCAN", "program": "our DFT code", "energy_above_hull_meV_per_atom": 63, "magnetic_order": "none"}, "run_times": {"this_property": ["Our DFT code, r²SCAN single point with Bader charges (11 atoms, 315 k-points): 29 s on 16 vCPUs (AMD EPYC)."]}}